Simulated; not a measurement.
{"material": "amorphous Sb₄₉Se₅₁", "family": "infrared chalcogenide glasses", "design": {"base": "Se", "second": "Sb", "second_percent": 49, "third": null, "third_percent": 0, "fourth": null, "fourth_percent": 0}, "nominal_atomic_percent": {"Sb": 49.0, "Se": 51.0}, "method": "One cell of this glass, which learned potentials quenched from the melt and DFT then relaxed. One cell's values scatter about the glass's. The melts were cooled under a load, which was chosen to bring six trial glasses near their measured densities. So fast a quench leaves more disorder than a real glass has, and the composition may really crystallise or unmix. VASP then calculated the cells in r²SCAN+rVV10 at one k-point, without spin. A cell counts as relaxed if no force is over 0.15 eV/Å. A learned potential proposes how the ions follow a strain or a field, and directions in which it slides are pinned. That can leave one cell's modulus a fifth too high. The moduli are Voigt's averages, an upper bound. Neighbours are counted within 0.4 Å of the sum of their covalent radii but not across four-membered rings, and their means are over the atoms. The mean bond length averages each kind of bond's median. The formation energy is from the elements' crystals and molecules, whose runs had their own cutoff and k-meshes, with no correction. The electrons' responses are plain r²SCAN's. The spectrum is of independent electrons on a finer mesh, with the empty bands raised by HSE06's shift. Tauc's line is fitted where α is 100,000 to 400,000 per cm. The index is at 1550 nm, from that spectrum alone. The index leaves out the defects' absorption, below the Tauc gap or under 0.25 eV in r²SCAN. A nearly gapless cell's index can be a fifth from the others'.", "check_against_measurements": {"summary": "Against measurements on chalcogenide films and glasses, this method's mean error, and its root-mean-square error in a change, were: density 3% low and 4% (32 cases, and 1 with no value); Young's modulus 14% low and 20% (32 cases); index 7% high and 11% (18 cases); dielectric constant κ 4% high and 24% (8 cases, and 2 with no value); Tauc gap 22% low and 29% (27 cases). Over amorphous materials of all sorts, they were 1% high and 2% for 50 bond lengths, and 1% high and 13% for 53 coordination numbers. Between like materials the Tauc gap did no better than predicting no change. There were too few cases to judge dielectric constant κ. No formation energy or thermal conductivity was compared.", "properties": {"density": {"bar": "met", "least_change_taken_as_resolved": "10%"}, "Young's modulus": {"bar": "missed, with an error in a change of 20%, against a bar of 13% and 44% for predicting no change", "least_change_taken_as_resolved": "22%"}, "refractive index": {"bar": "missed, with an error in a change of 11%, against a bar of 3.5% and 22% for predicting no change", "least_change_taken_as_resolved": "13%"}, "mean bond length": {"bar": "missed, with an error in a change of 2.7% among films, against a bar of 2% and 22% for predicting no change", "least_change_taken_as_resolved": "4%"}, "mean coordination number": {"bar": "missed, with an error in a change of 13% (15% among films), against a bar of 10% and 69% for predicting no change", "least_change_taken_as_resolved": "17%"}}, "failed": {"Tauc gap, between like materials": "an error in a change of 29%, against a bar of 9% and 24% for predicting no change"}}, "atoms_in_the_cell": {"Sb": 50, "Se": 52}, "density_g_per_cm3": 5.431, "youngs_modulus_gpa": 21.822, "mean_coordination": 2.706, "mean_bond_length_angstrom": 2.708, "formation_energy_ev_per_atom": -0.142, "bulk_modulus_gpa": 19.385, "shear_modulus_gpa": 8.314, "failures": [], "structure_from_the_learned_potential": {"cubic_cell_side_angstrom": 14.42, "positions_angstrom": {"Sb": [[4.509, 6.136, 1.513], [10.598, 4.199, 6.154], [2.228, 4.86, 2.827], [1.953, 14.023, 14.415], [9.025, 11.949, 7.95], [8.537, 12.131, 0.462], [4.701, 13.57, 6.985], [9.244, 2.01, 0.089], [2.379, 12.479, 2.467], [4.54, 9.293, 12.95], [8.166, 1.417, 8.548], [13.193, 8.379, 12.703], [2.073, 11.763, 11.07], [6.448, 5.05, 3.333], [10.76, 3.872, 1.694], [6.656, 2.72, 6.492], [7.374, 5.777, 7.45], [4.757, 0.84, 10.359], [4.239, 1.44, 3.281], [14.404, 2.242, 6.572], [0.846, 10.839, 6.771], [12.598, 11.255, 12.504], [4.788, 13.038, 14.294], [12.976, 13.131, 8.971], [14.303, 8.412, 0.938], [11.798, 7.905, 5.582], [11.852, 4.754, 13.59], [7.881, 9.838, 11.18], [14.112, 11.433, 2.028], [8.676, 5.829, 1.573], [0.025, 1.253, 2.592], [8.194, 12.824, 4.16], [4.212, 9.541, 7.201], [5.178, 3.12, 14.265], [9.152, 8.02, 8.129], [11.507, 0.504, 13.521], [2.706, 6.043, 6.376], [7.767, 9.101, 4.999], [9.733, 14.131, 6.249], [10.309, 12.73, 10.576], [1.794, 3.45, 9.534], [13.554, 5.769, 4.606], [6.35, 5.911, 10.163], [1.626, 4.624, 13.09], [4.303, 8.649, 2.969], [11.936, 12.168, 5.331], [2.757, 7.14, 10.28], [10.016, 8.656, 1.105], [13.105, 2.273, 10.523], [9.352, 3.864, 12.29]], "Se": [[13.33, 2.356, 13.647], [13.814, 10.259, 4.558], [12.247, 1.872, 7.978], [6.202, 0.535, 5.154], [12.855, 2.121, 4.505], [0.332, 5.81, 0.642], [1.355, 7.147, 4.114], [6.517, 2.688, 2.124], [5.235, 13.557, 2.439], [3.893, 1.478, 7.896], [3.588, 3.834, 4.915], [3.477, 10.098, 0.862], [11.526, 10.823, 7.498], [9.314, 4.198, 8.455], [1.949, 9.222, 11.898], [10.492, 10.108, 10.851], [1.749, 8.26, 7.774], [3.847, 4.866, 8.755], [11.508, 6.975, 8.047], [2.915, 2.352, 0.98], [9.306, 14.084, 2.129], [3.698, 6.081, 12.616], [11.002, 11.153, 0.476], [1.763, 0.067, 4.178], [10.744, 1.345, 11.086], [2.835, 2.302, 11.595], [7.623, 5.376, 13.667], [6.642, 13.523, 8.792], [9.791, 6.313, 4.798], [6.609, 2.637, 10.42], [8.499, 13.219, 12.478], [5.212, 8.288, 9.929], [14.012, 10.941, 9.993], [6.497, 10.983, 6.202], [2.947, 10.855, 5.242], [10.779, 7.539, 13.301], [8.818, 2.807, 4.882], [8.687, 7.3, 10.631], [12.796, 13.697, 2.231], [7.467, 9.372, 13.636], [5.071, 7.37, 5.794], [0.598, 11.763, 13.791], [2.887, 11.896, 8.592], [14.189, 13.398, 6.61], [12.198, 7.751, 2.319], [5.923, 0.776, 13.316], [14.378, 4.906, 6.986], [6.802, 9.242, 2.583], [0.13, 0.118, 10.535], [0.4, 5.367, 10.847], [4.827, 11.551, 11.686], [9.774, 10.583, 4.011]]}}, "structure_relaxed_by_dft": {"cubic_cell_side_angstrom": 14.608, "positions_angstrom": {"Sb": [[4.608, 6.187, 1.524], [10.699, 4.183, 6.181], [2.323, 4.908, 2.868], [1.91, 14.105, 0.056], [9.219, 12.034, 8.15], [8.693, 12.304, 0.478], [4.786, 13.744, 7.108], [9.289, 2.145, 0.056], [2.352, 12.592, 2.572], [4.6, 9.379, 13.079], [8.256, 1.352, 8.622], [13.381, 8.571, 12.959], [2.356, 11.984, 11.205], [6.543, 5.067, 3.353], [10.819, 4.009, 1.647], [6.786, 2.705, 6.542], [7.532, 5.838, 7.533], [4.852, 0.855, 10.5], [4.307, 1.457, 3.33], [14.506, 2.261, 6.708], [0.885, 10.907, 6.819], [12.994, 11.48, 12.673], [4.777, 13.217, 14.515], [13.096, 13.371, 9.148], [14.424, 8.525, 1.06], [11.937, 7.934, 5.641], [12.001, 4.911, 13.741], [8.059, 9.806, 11.354], [14.242, 11.587, 2.175], [8.726, 5.969, 1.582], [0.076, 1.167, 2.685], [8.285, 12.933, 4.196], [4.268, 9.67, 7.268], [5.195, 3.082, 14.467], [9.324, 8.079, 8.265], [11.557, 0.664, 13.651], [2.756, 6.169, 6.444], [7.787, 9.216, 5.013], [9.827, 14.223, 6.362], [10.425, 12.876, 10.828], [1.936, 3.499, 9.623], [13.77, 5.79, 4.699], [6.513, 5.947, 10.269], [1.716, 4.781, 13.223], [4.289, 8.712, 2.918], [12.08, 12.401, 5.477], [2.87, 7.234, 10.333], [10.128, 8.904, 1.097], [13.138, 2.383, 10.595], [9.442, 4.041, 12.5]], "Se": [[13.38, 2.516, 13.748], [13.984, 10.341, 4.678], [12.305, 1.905, 8.056], [6.278, 0.516, 5.214], [13.088, 2.166, 4.552], [0.428, 5.969, 0.616], [1.366, 7.179, 4.167], [6.548, 2.688, 2.181], [5.25, 13.769, 2.427], [4.034, 1.494, 8.02], [3.636, 3.932, 4.957], [3.525, 10.167, 0.795], [11.654, 10.951, 7.584], [9.399, 4.201, 8.487], [2.101, 9.421, 11.891], [10.646, 10.266, 11.082], [1.756, 8.364, 7.859], [3.964, 4.956, 8.83], [11.669, 7.008, 8.124], [2.959, 2.34, 0.994], [9.385, 14.248, 2.181], [3.779, 6.244, 12.734], [11.124, 11.317, 0.448], [1.729, 14.523, 4.28], [10.803, 1.388, 11.198], [2.95, 2.399, 11.72], [7.675, 5.478, 13.851], [6.716, 13.705, 8.915], [9.924, 6.346, 4.886], [6.763, 2.596, 10.533], [8.591, 13.437, 12.68], [5.348, 8.303, 9.992], [14.259, 11.24, 10.203], [6.607, 11.031, 6.405], [2.987, 10.976, 5.292], [10.963, 7.761, 13.497], [8.921, 2.762, 4.922], [8.904, 7.292, 10.753], [12.954, 13.883, 2.279], [7.605, 9.501, 13.809], [5.03, 7.507, 5.836], [0.727, 11.747, 14.073], [2.899, 12.14, 8.681], [14.243, 13.556, 6.758], [12.267, 7.835, 2.326], [5.928, 0.756, 13.506], [14.487, 4.944, 7.066], [6.74, 9.546, 2.657], [0.056, 0.285, 10.621], [0.496, 5.374, 10.947], [4.988, 11.657, 11.821], [9.81, 10.674, 4.081]]}}, "run_times": ["melt and quench on a learned NEP in LAMMPS, and an anneal on PET-MAD-S 1.6, 6 runs (98 to 102 atoms): 816 to 1,437 s each on 4 vCPUs (AMD EPYC, Intel Xeon).", "r²SCAN+rVV10 relaxation in VASP, 5 runs (98 to 102 atoms): 618 to 939 s each on 16 vCPUs (AMD EPYC, Intel Xeon).", "r²SCAN response to a field in VASP, with no result: 8,096 s on 16 vCPUs (AMD EPYC).", "r²SCAN+rVV10 elastic constants in VASP, 5 runs (98 to 102 atoms): 664 to 1,515 s each on 16 vCPUs (AMD EPYC, Intel Xeon).", "HSE06 levels in VASP, 3 runs (98 to 102 atoms): 207 to 271 s each on 16 vCPUs (AMD EPYC, Intel Xeon).", "r²SCAN optical spectrum in VASP, 3 runs (98 to 102 atoms): 492 to 511 s each on 16 vCPUs (AMD EPYC, Intel Xeon).", "r²SCAN response to a field in VASP, 2 runs (98 to 102 atoms): 1,312 to 2,445 s each on 16 vCPUs (AMD EPYC, Intel Xeon).", "r²SCAN+rVV10 force constants in VASP, 2 runs (98 to 102 atoms): 411 to 1,141 s each on 16 vCPUs (AMD EPYC, Intel Xeon)."]}